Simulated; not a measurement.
{"title": "Selective deposition: a molecule's loss from a full layer of MeSO₃H [methanesulfonic acid] on amorphous HfO₂ with 6.7 OH per nm², by H₂O [water]", "notation": "A star marks what is bound to the surface. Where an atom or a bond is called the face's, it may be the layer's.", "scope": "Only a few sorts of loss were searched, and “the by-product” is whatever leaves the layer. No other isomer of what leaves was searched.", "series": [{"series": "Selective deposition: a molecule's loss from a layer of MeSO₃H [methanesulfonic acid] on each surface, by H₂O [water]", "what_changes": "the surface"}, {"series": "Selective deposition: a molecule's loss from a layer of each inhibitor on amorphous HfO₂ with 6.7 OH per nm², by H₂O [water]", "what_changes": "the inhibitor"}, {"series": "Selective deposition: a molecule's loss from a layer of MeSO₃H [methanesulfonic acid] on amorphous HfO₂ with 6.7 OH per nm², by each co-reactant", "what_changes": "the co-reactant"}], "method": {"slab": "The slab was cut from a glass that the learned potential PET-MAD-S 1.6 quenched from the melt, and that r²SCAN+rVV10 relaxed to zero stress. Its lower part is held, and carries three split water molecules. That potential placed the water, and annealed the slab, and r²SCAN+rVV10 then chose among several forms. It carries a layer of CH₃SO₃ from MeSO₃H, held by O–Hf bonds, in place of some of the face's OH (MeSO₃H + OH* → CH₃SO₃* + H₂O), with 5 in the cell, or 4.2 per nm². Learned potentials proposed that packing, and it's full by our own criterion. For each sort of loss up to three molecules were tried, from the half that the potential finds better held (or the nearest pairs, for a disulfide), and the easiest is given. A weaker one may go sooner, and the last ones later. For this record DFT relaxed all but the 49 held atoms of the slab's 135 (Hf₂₈C₅H₂₄S₅O₇₃), in a periodic cell of 11.05 by 10.82 Å at 92° (1.19 nm²) that is 30 Å high.", "dft": "Plane-wave PAW DFT, with a cutoff of 540 eV (around which the plane waves fade out), the Γ point alone, Gaussian smearing of 0.01 eV and a dipole correction. Each gas is one molecule in a box, at the same cutoff. Structures were converged on r²SCAN+rVV10's own forces, to 0.03 eV/Å unless a doubt says otherwise, by our optimiser, in which a learned potential only chooses the next point. Each energy is then a single point with a search for lower electronic states, magnetic ones included. The values in HSE06-D3(BJ), optB88-vdW, rev-vdW-DF2 and ωB97M-V are such single points on r²SCAN+rVV10's structures, and not those methods' own minima or saddles.", "search_for_poses": "The bound state is the lowest unreacted one that the searches for reactions met, so only places near the reacting sites were tried.", "search_for_reactions": "The sorts of reaction were chosen by rule, from the molecule's groups and the face's sites. Each was searched with the potential PET-MAD (PET-MAD-S 1.6, learned from r²SCAN without spin), with D3(BJ) added, from many docked starts at a few sites of each kind, by climbing from half-made bonds and by driving them. DFT followed the likeliest paths of the likeliest sorts, going by their tops and by how firmly their products are held. A product is its own path's, where one was joined, and a lower one may lie at another site. A saddle has a negative curvature in DFT, and was followed down on both sides. No barrier was searched for between the gas, the bound state and a path's own start. A lower path, or another reaction altogether, may exist.", "warnings": "The optimiser's points go through the program's interface for dynamics, which can warn of a trajectory's energy whenever the search jumps to an unrelated structure. A real change of electronic state at a given structure shows against its single point, and is then listed as a doubt.", "states": "All of these are r²SCAN+rVV10's, unless a key names another method. An atom's number is its place in the cell, and a bonded neighbour is any atom within about 1.3 times the sum of the covalent radii, which at a saddle can be a mere contact. An imaginary wavenumber is from DFT's curvature along a direction that the optimiser's model gave, so its size is a lower limit. A slab's gap and edges are those of the whole thin slab at its k-points, surface states and underside included, so they aren't the material's own. Where a molecule has no bound empty level, its LUMO is a state of its box. The dipole is the whole cell's, and is positive where its positive end is on top. Lists of vibrations hold the other atoms still, and so can give a smaller imaginary one. Positions are those of the molecule and the atoms that hold it, with the vacuum along +z."}, "known_errors": ["This method's transition states missed our check against measurements: r²SCAN+rVV10 put 18 of 19, mostly of small molecules on silicon and metals, lower against the gas than experiments do, and was off by 0.38 eV on average (76% of their mean size, or 3.7 decades in a rate at 250 °C), and rev-vdW-DF2 by 0.30 eV (59%). A second check judged r²SCAN+rVV10's mean errors by pass marks that we fixed beforehand. Its measurements are mostly of small molecules, and its desorptions mostly of weakly bound ones, near 200 K. The 55 free-energy barriers to desorption from metals were 22% off, mostly too high, which passes, but is no better than guessing one value for all (rev-vdW-DF2 was 30% off, mostly too low, and misses). Without Au and Ag r²SCAN+rVV10's error is 32%, which would miss. The 31 on bare oxides and graphite were 18% off, which passes (rev-vdW-DF2 was 29% off, and misses). The 20 prefactors of desorption were 1.5 decades off, mostly too high, which only just passes, but is no better than guessing one value for all. The 16 free-energy barriers to a first reaction on metals were 26% off, mostly too low, which misses (rev-vdW-DF2 was 26% off, mostly too low, and misses). The 14 free-energy barriers to a layer's decomposition on metals were 51% off, mostly too high, which misses, and is no better than guessing one value for all (rev-vdW-DF2 was 50% off, and misses). The worst was four times too high, in a perfect layer that left its fragments no free site, and 3 more layers gave no value. The 10 chances that a precursor reacts at a collision were 4.2 decades off, too high in 8, which misses, and is no better than guessing one value for all (rev-vdW-DF2 was 4.0 decades off, too high in 8, and misses). About half of those references are our estimates from the dose that saturates a face, whereas the calculation is for its best site. The 12 chances that H₂ or CH₄ reacts at a collision with a metal were 1.6 decades off, too high in 12, which passes (rev-vdW-DF2 was 1.0 decades off, too high in 10, and passes). The 43 full layers' densities were 27% off, which misses. On metals the outcome was right for 42 of 43 molecules that react on heating, and 18 of 27 that leave whole, which misses. Another 5 of its slowest cases hadn't ended. No rate was checked for a precursor of Mo, Ru or Hf, on a native oxide, or for any precursor on a layer.", "Outside the rates, energies are electronic ones, extrapolated to no smearing, with no zero-point, thermal or entropy terms and no spin–orbit coupling. They hold for this slab and coverage, and the slab's size wasn't varied for this case.", "The layer is one small, perfect patch, and its neighbours' rearranging adds noise to every energy. A molecule beside a gap, a step or an earlier loss may go much sooner. One that has made further bonds to the face or to its neighbours, which this layer leaves out, may go much later.", "These are calculated steps on ideal slabs, and no forecast of whether or where a film grows, even where the methods agree. A rule that we built on such steps called 22 of 50 published cases of selective deposition rightly (44%), where always saying “no selectivity” gets 25."], "doubts": ["This is one patch of 1.2 nm² of one glass, whose sites differ from each other and from other patches'.", "Some of these results are doubtful; see the notes after them."], "binding": {"value": {"quantity": "adsorption energy, which is negative where it binds. With its sign turned it's the barrier to desorption, if none lies in the way of adsorption", "eV": {"r²SCAN+rVV10": -1.01, "HSE06-D3(BJ)": -0.85, "optB88-vdW": -0.89, "rev-vdW-DF2": -0.81, "ωB97M-V": -1.02}, "agreement": "The slab's 5 methods with dispersion agree on the sign, and span 0.21 eV, or 21% of r²SCAN+rVV10's value."}, "held_by": "1 bond between its O and the face's Hf and 2 hydrogen bonds between its H and the face's O", "shortest_distances_Å": {"its O to the face's Hf": 2.28, "its H to the face's O": 1.87}, "states": {"the surface alone": {"bonded_neighbours_Å": {"O68": "Hf82 2.07, Hf48 2.08, Hf64 2.22", "Hf70": "O79 2.03, O56 2.04, O61 2.07, O93 2.10, O67 2.13, O100 2.17"}, "bader_charges_e": {"O68": -1.36, "Hf70": 2.72}, "gap_eV": {"r²SCAN+rVV10": 4.31, "HSE06-D3(BJ)": 5.39}, "band_edges_from_the_vacuum_eV": {"r²SCAN+rVV10": {"highest_filled": -5.4, "lowest_empty": -1.09}, "HSE06-D3(BJ)": {"highest_filled": -6.07, "lowest_empty": -0.68}}, "dipole_e_Å": 0.61}, "the free molecule": {"bonded_neighbours_Å": {"O136": "H137 0.96, H138 0.96", "H138": "O136 0.96"}, "bader_charges_e": {"O136": -1.13, "H138": 0.57}, "homo_lumo_gap_eV": {"r²SCAN+rVV10": 7.22, "HSE06-D3(BJ)": 7.97}}, "the bound molecule": {"bonded_neighbours_Å": {"O68": "Hf82 2.11, Hf48 2.12, Hf64 2.28", "Hf70": "O56 2.04, O79 2.06, O93 2.12, O61 2.14, O100 2.19, O67 2.19, O136 2.28", "O136": "H137 0.97, H138 0.98, Hf70 2.28", "H138": "O136 0.98"}, "bader_charges_e": {"O68": -1.38, "Hf70": 2.76, "O136": -1.25, "H138": 0.64, "sum over the atoms from the gas": 0.01}, "gap_eV": {"r²SCAN+rVV10": 4.33, "HSE06-D3(BJ)": 5.41}, "dipole_e_Å": 0.61}}, "vibrations": {"method": "r²SCAN+rVV10, harmonic, with imaginary wavenumbers written as negative", "moving_atoms": "H3O3", "zero_point_energy_less_the_reactants_eV": 0.11, "wavenumbers_per_cm": [3666, 3631, 3388, 1633, 808, 751, 716, 627, 542, 501, 414, 369, 358, 339, 311, 260, 223, 185]}, "positions_Å": "Hf48 3.39 7.98 12.18; O56 6.76 6.85 13.41; O61 8.08 4.80 14.66; Hf64 2.24 10.12 14.67; O67 7.95 8.74 14.88; O68 3.00 8.01 14.26; Hf70 7.36 6.68 15.35; O79 9.41 6.80 15.54; Hf82 1.78 6.84 15.53; O93 5.77 5.40 15.94; O100 7.42 6.95 17.52; O136 5.52 8.03 15.54; H137 5.63 8.99 15.57; H138 4.65 7.85 15.13"}, "reactions": [{"sort": "the group's replacement by the co-reactant", "equation": "CH₃O₃S* + H₂O → MeSO₃H + OH*", "outcome": "DFT joined no sound path from the reactants to the product. A further search near the proposed top found a saddle.", "doubts": ["Some of these results are doubtful; see the notes after them."], "values": [{"quantity": "barrier, from the bound molecule to the highest saddle", "eV": {"r²SCAN+rVV10": 2.56, "HSE06-D3(BJ)": 2.54, "optB88-vdW": 2.42, "rev-vdW-DF2": 2.41, "ωB97M-V": 2.67}, "agreement": "The slab's 5 methods with dispersion span 0.26 eV, or 10% of r²SCAN+rVV10's value."}, {"quantity": "energy of the highest saddle, from the reactants apart", "eV": {"r²SCAN+rVV10": 1.55, "HSE06-D3(BJ)": 1.69, "optB88-vdW": 1.53, "rev-vdW-DF2": 1.6, "ωB97M-V": 1.65}, "agreement": "The slab's 5 methods with dispersion agree on the sign, and span 0.16 eV, or 10% of r²SCAN+rVV10's value."}, {"quantity": "reaction energy with the by-product in the gas, from the reactants apart", "eV": {"r²SCAN+rVV10": 0.98, "HSE06-D3(BJ)": 0.96, "optB88-vdW": 0.83, "rev-vdW-DF2": 0.66, "ωB97M-V": 1.19}, "agreement": "The slab's 5 methods with dispersion agree on the sign, and span 0.53 eV, or 54% of r²SCAN+rVV10's value."}], "states": [{"state": "the saddle", "lengths_Å": {"H137–O114": 0.97, "O136–Hf72": 2.09, "O136–H137": 2.53, "O114–Hf72": 2.96, "O115–Hf62": 2.92, "O116–Hf78": 2.47}, "imaginary_wavenumber_per_cm": 503, "bonded_neighbours_Å": {"Hf62": "O77 1.95, O42 1.98, O61 2.06, O79 2.07, O53 2.16, O54 2.23", "Hf72": "O75 2.07, O136 2.09, O59 2.09, O76 2.12, O63 2.14, O66 2.29, O67 2.32", "Hf78": "O77 2.02, O65 2.05, O51 2.06, O74 2.12, O53 2.24, O116 2.47, O80 2.54", "O114": "H137 0.97, S113 1.57", "O115": "S113 1.43", "O116": "S113 1.45, Hf78 2.47", "O136": "H138 0.96, Hf72 2.09", "H137": "O114 0.97"}, "bader_charges_e": {"Hf62": 2.66, "Hf72": 2.73, "Hf78": 2.74, "O114": -1.3, "O115": -1.37, "O116": -1.4, "O136": -1.26, "H137": 0.65}, "gap_eV": {"r²SCAN+rVV10": 4.36, "HSE06-D3(BJ)": 5.36}, "dipole_e_Å": 0.7}, {"state": "the surface after the step", "is": "a minimum", "lengths_Å": {"H137–O76": 0.96, "O136–Hf64": 2.13, "O136–H137": 2.85}, "bonded_neighbours_Å": {"Hf64": "O57 2.11, O74 2.12, O136 2.13, O58 2.16, O68 2.18, O46 2.20, O81 2.21", "Hf73": "O58 2.05, O66 2.09, O51 2.12, O76 2.18, O71 2.19, O106 2.22, O136 2.23", "O76": "H137 0.96, Hf72 2.11, Hf73 2.18", "Hf82": "O80 2.00, O68 2.08, O81 2.08, O77 2.13, O54 2.13, O131 2.18", "O136": "H138 0.96, Hf64 2.13, Hf73 2.23", "H137": "O76 0.96"}, "bader_charges_e": {"Hf64": 2.74, "Hf73": 2.77, "O76": -1.3, "Hf82": 2.71, "O136": -1.28, "H137": 0.6}, "gap_eV": {"r²SCAN+rVV10": 4.43, "HSE06-D3(BJ)": 5.55}, "band_edges_from_the_vacuum_eV": {"r²SCAN+rVV10": {"highest_filled": -5.9, "lowest_empty": -1.47}, "HSE06-D3(BJ)": {"highest_filled": -6.59, "lowest_empty": -1.04}}, "dipole_e_Å": 0.38, "other_bonds_since_the_reactants": "Hf73–O136 formed, and Hf78–O80 parted"}], "vibrations_at_its_top": {"method": "r²SCAN+rVV10, harmonic, with imaginary wavenumbers written as negative", "note": "The whole molecule that moves in these is another of the layer's. Of the one that reacts, only the atoms at or beside its changing bonds move.", "moving_atoms": "CH7O5S", "zero_point_energy_less_the_reactants_eV": 0.07}, "positions_Å": {"the saddle": "O42 10.27 5.05 12.54; O51 14.55 2.86 16.28; O53 10.92 3.15 14.08; O54 11.44 6.87 13.89; O59 6.94 -0.41 13.62; O61 8.19 4.71 14.78; Hf62 10.19 5.13 14.52; O63 8.80 1.70 14.29; Hf64 13.56 -0.70 14.65; O65 13.22 3.85 13.40; O66 6.49 1.85 15.09; O67 8.17 -2.16 14.94; Hf72 7.93 0.10 15.39; Hf73 15.99 1.37 16.25; O74 12.59 1.19 15.03; O75 9.94 -0.35 15.24; O76 6.16 -0.29 16.49; O77 11.80 5.02 15.62; Hf78 12.78 3.28 15.32; O79 9.49 6.79 15.53; O80 14.20 5.32 15.82; Hf82 12.87 6.88 15.51; H95 6.25 -0.77 17.32; S113 9.89 3.13 17.48; O114 8.53 2.51 17.01; O115 9.79 4.55 17.35; O116 10.91 2.44 16.71; C120 13.29 -1.57 18.76; S121 14.67 -1.71 17.68; O122 14.63 -2.96 16.92; O123 14.46 -0.57 16.70; O124 15.86 -1.59 18.47; H125 13.40 -2.35 19.51; H126 12.39 -1.70 18.17; H127 13.37 -0.59 19.22; O136 8.44 -0.17 17.40; H137 7.92 2.28 17.73; H138 9.40 -0.30 17.46", "the surface after the step": "O42 10.34 5.04 12.62; O51 14.61 2.98 16.15; O53 10.94 3.10 14.14; O54 11.44 6.86 13.95; O59 6.97 -0.37 13.60; O61 8.21 4.82 14.56; Hf62 10.25 5.09 14.64; O63 8.81 1.73 14.14; Hf64 13.61 -0.72 14.69; O65 13.20 3.85 13.41; O66 6.52 1.89 15.13; O67 8.19 -2.14 14.89; Hf72 7.92 0.25 15.25; Hf73 15.94 1.34 16.31; O74 12.62 1.14 14.97; O75 9.90 -0.32 15.28; O76 6.47 -0.12 16.74; O77 11.96 4.99 15.73; Hf78 12.75 3.14 15.31; O79 9.50 6.79 15.62; S113 9.90 2.75 17.25; O114 8.96 1.65 16.99; O115 9.50 4.01 16.62; O116 11.30 2.42 16.89; O136 14.57 -0.40 16.57; H137 6.27 -1.00 17.05; H138 14.10 -0.52 17.40"}, "notes_on_the_results": {"doubts": ["Its saddle is that of one stage of the reaction, and wasn't joined to the reactants and the product, so a higher one may lie on the way."]}}], "rates": {"about": "Rates are by transition-state theory, from each named method's energies on r²SCAN+rVV10's structures, with a value for each temperature. The spread is the range of the methods' logarithms. rev-vdW-DF2 and optB88-vdW are close kin, so their agreement shows little. Gases are ideal, with their translation, rigid rotation, symmetry number and spin. Calculated vibrations are r²SCAN+rVV10's harmonic ones, of the whole molecule and of the surface's light atoms that it engages. A small imaginary one counts as real, and any under 50 cm⁻¹ is raised to that. Every site is taken to cover 0.2 nm², to match the calculated one, to ignore its neighbours and to trap each molecule that strikes it while it's empty. Desorption follows from that by detailed balance. “At once” marks a constant over kT/h, about 10¹³ s⁻¹, where this theory fails and no spread is given. A reaction's rate is how fast an unreacted site is converted for good, if that were its only reaction. A layer's group that leaves as a molecule counts as lost only once it's in the gas. The rate includes the wait for a molecule, so it can't exceed the collisions, and methods that all reach that limit may still differ on the barrier. Tunnelling, other conformers and a weakly bound molecule's free gliding are left out, so the spread isn't the whole error. These are single steps on an ideal face, and not rates of growth.", "celsius": [150, 250, 350, 450], "gas_pressure_Pa": 10, "log10_collisions_with_a_site_per_second": [4.8, 4.7, 4.7, 4.7], "the_whole_molecule": {"vibrations": "calculated", "entropy_of_adsorption_J_per_mol_K_at_250_C_and_1_bar": -154, "desorption": {"log10_prefactor_per_second_at_250_C": 16.6, "arrhenius_activation_energy_eV_at_250_C": {"r²SCAN+rVV10": 0.9, "rev-vdW-DF2": 0.7, "optB88-vdW": 0.78, "HSE06-D3(BJ)": 0.75, "ωB97M-V": 0.91}, "log10_rate_constant_per_second": {"r²SCAN+rVV10": [5.8, 7.9, 9.3, 10.2], "rev-vdW-DF2": [8.2, 9.8, 10.9, 11.6], "optB88-vdW": [7.2, 9.0, 10.2, 11.1], "HSE06-D3(BJ)": [7.7, 9.4, 10.5, 11.3], "ωB97M-V": [5.7, 7.8, 9.2, 10.2], "spread": [2.5, 2.0, 1.7, 1.4]}}, "log10_share_of_sites_taken_if_it_did_not_react": {"r²SCAN+rVV10": [-1.1, -3.1, -4.6, -5.6], "rev-vdW-DF2": [-3.4, -5.0, -6.2, -6.9], "optB88-vdW": [-2.4, -4.3, -5.5, -6.4], "HSE06-D3(BJ)": [-2.9, -4.6, -5.8, -6.7], "ωB97M-V": [-0.9, -3.0, -4.5, -5.5], "spread": [2.5, 2.0, 1.7, 1.4]}}, "reactions": [{"equation": "CH₃O₃S* + H₂O → MeSO₃H + OH*", "vibrations": "calculated", "over_its_transition_state_from_the_bound_molecule": {"log10_prefactor_per_second_at_250_C": 13.2, "arrhenius_activation_energy_eV_at_250_C": {"r²SCAN+rVV10": 2.55, "rev-vdW-DF2": 2.4, "optB88-vdW": 2.41, "HSE06-D3(BJ)": 2.53, "ωB97M-V": 2.66}, "log10_rate_constant_per_second": {"r²SCAN+rVV10": [-17.2, -11.4, -7.4, -4.6], "rev-vdW-DF2": [-15.4, -10.0, -6.2, -3.6], "optB88-vdW": [-15.5, -10.0, -6.3, -3.6], "HSE06-D3(BJ)": [-16.9, -11.2, -7.3, -4.4], "ωB97M-V": [-18.5, -12.4, -8.3, -5.3], "spread": [3.1, 2.4, 2.1, 1.7]}}, "log10_chance_that_a_colliding_molecule_reacts_before_it_leaves": {"r²SCAN+rVV10": [-23.0, -19.3, -16.7, -14.8], "rev-vdW-DF2": [-23.6, -19.7, -17.1, -15.2], "optB88-vdW": [-22.7, -19.0, -16.5, -14.7], "HSE06-D3(BJ)": [-24.6, -20.5, -17.8, -15.8], "ωB97M-V": [-24.1, -20.2, -17.5, -15.5], "spread": [1.9, 1.5, 1.3, 1.1]}, "log10_rate_per_site_per_second": {"r²SCAN+rVV10": [-18.2, -14.5, -12.0, -10.2], "rev-vdW-DF2": [-18.8, -15.0, -12.4, -10.5], "optB88-vdW": [-17.9, -14.3, -11.8, -10.0], "HSE06-D3(BJ)": [-19.8, -15.8, -13.1, -11.1], "ωB97M-V": [-19.4, -15.4, -12.8, -10.8], "spread": [1.9, 1.5, 1.3, 1.1]}}]}, "notes_on_the_results": {"doubts": ["The layer is crowded, in that its weakest molecule gains 0.9 eV less than a lone one in r²SCAN+rVV10. Any one molecule's loss can relieve that, so a fast loss may only thin the layer."]}, "run_times": ["r²SCAN+rVV10 relaxation, with the learned potential PET-MAD choosing the steps, 5 runs (129 to 138 atoms): 80 to 92 s each on 16 vCPUs (AMD EPYC, Intel Xeon).", "r²SCAN+rVV10 single point, with a search for lower electronic states, 6 runs (129 to 138 atoms): 157 to 225 s each on 16 vCPUs (AMD EPYC).", "r²SCAN+rVV10 relaxation of a molecule in the DFT code, with the learned potential PET-MAD choosing the steps, 2 runs (3 to 9 atoms): 14 to 59 s each on 8 vCPUs (AMD EPYC, Intel Xeon).", "r²SCAN+rVV10 single point of a molecule in the DFT code, with a search for lower electronic states, 2 runs (3 to 9 atoms): 15 to 56 s each on 8 vCPUs (AMD EPYC, Intel Xeon).", "search for the step's paths with the learned potential PET-MAD and D3(BJ) (138 atoms): 4,408 s on 32 vCPUs (AMD EPYC).", "r²SCAN+rVV10 search for saddles and their ends in the DFT code, with the learned potential PET-MAD choosing the steps (138 atoms): 12,966 s on 16 vCPUs (AMD EPYC).", "search for the lowest product with the learned potential PET-MAD and D3(BJ) (138 atoms): 656 s on 32 vCPUs (Intel Xeon).", "r²SCAN+rVV10 search near a path's top in the DFT code, with the learned potential PET-MAD choosing the steps (138 atoms): 1,111 s on 16 vCPUs (AMD EPYC).", "rev-vdW-DF2 single point, with a search for lower electronic states, 4 runs (129 to 138 atoms): 87 to 101 s each on 16 vCPUs (AMD EPYC).", "optB88-vdW single point, with a search for lower electronic states, 4 runs (129 to 138 atoms): 82 to 97 s each on 16 vCPUs (AMD EPYC).", "HSE06-D3(BJ) single point, with a search for lower electronic states, 4 runs (129 to 138 atoms): 23 to 27 s each on one H200.", "ωB97M-V single point, with a search for lower electronic states, 4 runs (129 to 138 atoms): 40 to 52 s each on one H200.", "anneals by molecular dynamics, and relaxations with a learned potential, and not DFT (129 atoms): 60 s on one shared H100.", "rev-vdW-DF2 single point of a molecule in the DFT code, with a search for lower electronic states, 2 runs (3 to 9 atoms): 9 to 39 s each on 8 vCPUs (AMD EPYC, Intel Xeon).", "optB88-vdW single point of a molecule in the DFT code, with a search for lower electronic states, 2 runs (3 to 9 atoms): 16 to 40 s each on 8 vCPUs (AMD EPYC, Intel Xeon).", "HSE06-D3(BJ) single point of a molecule in the DFT code, with a search for lower electronic states, 2 runs (3 to 9 atoms): 10 to 46 s each on 8 vCPUs (AMD EPYC, Intel Xeon).", "ωB97M-V single point of a molecule in the DFT code, with a search for lower electronic states, 2 runs (3 to 9 atoms): 44 to 125 s each on 8 vCPUs (AMD EPYC, Intel Xeon).", "r²SCAN+rVV10 force constants by finite differences in the DFT code, 6 runs (129 to 138 atoms): 375 to 1,452 s each on 16 vCPUs (AMD EPYC).", "r²SCAN+rVV10 force constants by finite differences in the DFT code, 2 runs (3 to 9 atoms): 57 to 516 s each on 8 vCPUs (AMD EPYC, Intel Xeon)."]}